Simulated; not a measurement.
{"formula": "BaGaTaO5", "space_group": "C2/c", "property": "elastic stiffness", "method": {"name": "r²SCAN, from the stresses under strains of about 1% with the atoms relaxed, at 0 K", "program": "dft", "known_error": "In our tests of r²SCAN on semiconductors and insulators without moments, the bulk modulus was typically 6% from the measured one (167 crystals), and the shear modulus 4%, mostly too high (57)."}, "notes": ["The constants are the independent ones, in Voigt's notation, with x along a and y in the plane of a and b.", "The values leave out spin–orbit coupling.", "The remaining notes are on the crystal's structure and ground state.", "In a wide-gap oxide of Ti, V, Nb, Ta, Mo or W, the gap in r²SCAN is typically 0 to 15% below the measured edge of absorption, by our tests."], "structure": {"cell": {"a": 7.081, "b": 9.457, "c": 7.555, "beta": 113.88}, "sites": [["Ba", "4e", 0, 0.3316, 0.25], ["Ga", "4e", 0, 0.6895, 0.25], ["Ta", "4a", 0, 0, 0], ["O", "4e", 0, 0.0544, 0.25], ["O", "8f", 0.0888, 0.1967, 0.599], ["O", "8f", 0.2074, 0.4324, 0.9063]], "relaxed_in": "r²SCAN", "starting_structure": "a calculated one from the Alexandria database"}, "values": {"bulk_modulus_GPa": null, "shear_modulus_GPa": null, "young_modulus_GPa": null, "poisson_ratio": null, "elastically_stable": false, "elastic_constants_GPa": {"C11": 189, "C12": 74.1, "C13": 88.4, "C22": 256, "C23": 93.6, "C33": 242, "C44": -3.8, "C55": 91.9, "C66": 54.1, "C15": 65.9, "C25": 14.6, "C35": -21.6, "C46": 22.6}, "density_g_per_cm3": 6.72}, "ground_state": {"method": "r²SCAN", "program": "dft", "energy_above_hull_meV_per_atom": 19, "magnetic_order": "none"}, "notes_on_the_results": {"notes": ["The crystal is mechanically unstable, and has no moduli: a strain in the proportions ε₄ = 1, ε₆ = −0.3 lowers its energy."]}, "run_times": {"this_property": ["r²SCAN relaxation in a fixed cell for the elastic constants, 9 runs (16 atoms, 84 k-points): from 11 s (1 step) to 24 s (6 steps) on 16 vCPUs (AMD EPYC), summing to 2.6 min."]}}